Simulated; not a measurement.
{"formula": "TlUV2O8", "space_group": "P-3m1", "property": "orbital make-up of the electronic states", "method": {"name": "r²SCAN+U (U = 1 eV on uranium and 1 eV on V), with Löwdin's projections of the states", "program": "dft", "known_error": "We haven't tested it with a U on an f shell, and without a U another choice of orbitals often changes a share by 10 to 60% of itself, and typically moves a centre by 0.1 eV, or by 0.3 for an early metal's d and 0.7 for a metal's p."}, "notes": ["The DFT code projects the states on free atoms' orbitals, made orthogonal by Löwdin's method, and our own script averages over energy, so counts and shares are approximate.", "A shell's centre is the mean energy of the middle 80% of its filled states, over all its element's atoms, and its marks are the means around their 10% and 90% points. Its count includes its share of the bonds, so a formally empty shell has one too.", "What a shell has below the lowest energy that is counted, as in the 2s bands of N, O and F, is left out, so its count can be short.", "Energies are from the valence-band top, and states are counted down to −12 eV, or −17 for Tl 6s. A shell may have gaps between its marks, so its centre is a mean and needn't be a level. Weight in a distant band can pull a mark far out, and the centre too.", "The U lowers the filled states of the shell that it acts on and raises the empty ones, so these figures depend on its size.", "In reality the 5f states of U are much changed by spin–orbit coupling and by correlation, which are left out, so their figures are only a rough guide.", "The shares of the highest filled and the lowest empty state are means over any states that are degenerate with them. Those within 0.3 eV can differ, since a flatter band nearby can outweigh that state.", "The rest of the states lies in shells that aren't named, such as most elements' outer s, or in no orbital, as between the atoms. Most metals' empty p shells aren't projected on, so their neighbours' counts and shares take in part of that weight.", "The d shell of U is wide enough to take in part of the neighbours' states, so its weight in the filled states can be too high.", "These states are calculated without spin–orbit coupling, which would split Tl 6p.", "The remaining notes are on the crystal's structure and ground state.", "The ground state's moments on uranium are the spins alone, without the orbital moments that spin–orbit coupling brings. The real moments on uranium, and their order, may be quite different, or they may vanish.", "In our tests on UO₂, CeO₂ and CeF₃, the gap in r²SCAN+U was about 1 to 3 eV too narrow (against the measured gaps in Chen and Kaltsoyannis, J. Phys. Chem. C 126, 11426, 2022; Lukens et al., Chemical Science, 2023; and Itoh et al., Journal of Luminescence, 2009).", "With spin–orbit coupling a gap in r²SCAN+U is usually too narrow, so it needn't be nearer the real one than the gap without.", "r²SCAN+U can choose the wrong magnetic order, or give one to a crystal that really has none."], "caution": "The crystal's structure or ground state is in some doubt; see the notes after the results.", "structure": {"cell": {"a": 5.814, "c": 7.614}, "sites": [["Tl", "1a", 0, 0, 0], ["U", "1b", 0, 0, 0.5], ["V", "2d", "1/3", "2/3", 0.2546], ["O", "2d", "1/3", "2/3", 0.0432], ["O", "6i", 0.1693, 0.8307, 0.3306]], "relaxed_in": "r²SCAN+U (U = 1 eV on uranium and 1 eV on V)", "starting_structure": "a calculated one from the Alexandria database"}, "values": {"filled_shells": {"Tl 6s": {"electrons_per_atom": 1.9, "centre_eV": -2.83, "lower_mark_eV": -5.0, "upper_mark_eV": -1.5}, "Tl 6p": {"electrons_per_atom": 0.3, "centre_eV": -3.32, "lower_mark_eV": -4.2, "upper_mark_eV": -1.9}, "U 6d": {"electrons_per_atom": 1.5, "centre_eV": -4.05, "lower_mark_eV": -5.1, "upper_mark_eV": -2.2}, "U 5f": {"electrons_per_atom": 2.5, "centre_eV": -1.69, "lower_mark_eV": -3.8, "upper_mark_eV": 0.0}, "V 3d": {"electrons_per_atom": 2.9, "centre_eV": -3.68, "lower_mark_eV": -5.0, "upper_mark_eV": -2.4}, "O 2p": {"electrons_per_atom": 4.7, "centre_eV": -2.77, "lower_mark_eV": -4.6, "upper_mark_eV": -1.3}}, "shares_within_0.3_eV_of_the_valence_band_top_percent": {"U 5f": 99}, "shares_within_0.3_eV_of_the_conduction_band_bottom_percent": {"U 5f": 57, "V 3d": 32, "O 2p": 6, "the rest": 5}, "shares_of_the_highest_filled_state_percent": {"U 5f": 99, "Tl 6s": 1}, "shares_of_the_lowest_empty_state_percent": {"U 5f": 57, "V 3d": 36, "O 2p": 2, "the rest": 5}, "other_spins_edge_below_the_valence_band_top_eV": 1.04, "other_spins_edge_above_the_conduction_band_bottom_eV": 0.27, "top_and_bottom_have_opposite_spins": false}, "ground_state": {"method": "r²SCAN+U", "program": "dft", "energy_above_hull_meV_per_atom": 0, "magnetic_order": "ferromagnetic", "kind_of_order_is_decided_in_this_method": false}, "notes_on_the_results": {"notes": ["The remaining notes are on the crystal's structure and ground state.", "The magnetic order is undecided, since the lowest states are too close to rank with confidence.", "The electrons with a U may settle in several states, and this is the lowest that a search found in this cell."]}, "run_times": {"this_property": ["r²SCAN+U single point with density of states (12 atoms, 100 k-points, 968-point k-mesh for the density of states, spin-polarised): 22 s on 16 vCPUs (Intel Xeon)."]}}